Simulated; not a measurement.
{"formula": "SrAgScSe3", "space_group": "P2_1/m", "property": "Seebeck coefficient against doping and temperature", "of": {"carriers": "holes"}, "method": {"name": "Boltzmann equation at a constant relaxation time, on HSE06's bands with spin–orbit coupling, as our own script fitted them to its levels and r²SCAN's", "program": "The DFT code and BoltzTraP2 26.3.1", "known_error": "In our tests on 16 doped crystals with gaps under 1 eV in r²SCAN, it missed 66 measured coefficients by 20 μV/K in the median, and nine in ten by under 70. Our checks add no k-points between the lines that a note describes, so a value can occasionally be off by several times what they show, above all where many bands cross near an edge, as in a supercell."}, "notes": ["Each mass is that of one parabolic band with as many holes and the same conductivity or Seebeck coefficient.", "While one sign of carrier conducts, the coefficient depends on how the relaxation time changes with energy, and not on its length. The second set of values has scattering in proportion to the density of states, which in doped crystals missed measurements by more, nearly always falling short, and sometimes had the wrong sign.", "The highest power factor is sought among the dopings of 10¹⁷ to 10²¹ per cm³ that give the coefficient the carriers' own sign, and leave the Fermi level within 0.5 eV of the gap.", "Doping only moves the Fermi level in the static crystal's bands, which is crude at 10²¹ per cm³. Phonon drag and polarons are left out, and whether the crystal can be so doped or so heated isn't calculated.", "The remaining notes are on the crystal's structure and ground state.", "r²SCAN puts Cu's and Ag's filled d levels too high, so such a compound's gap is typically 0.6 to 1.1 eV too narrow, and can close."], "caution": "Some of these results are doubtful; see the notes after them.", "structure": {"cell": {"a": 8.125, "b": 4.069, "c": 9.232, "beta": 105.75}, "sites": [["Ag", "2e", 0.0919, 0.25, 0.089], ["Sr", "2e", 0.212, 0.25, 0.7521], ["Sc", "2e", 0.6774, 0.25, 0.6604], ["Se", "2e", 0.1021, 0.25, 0.3728], ["Se", "2e", 0.5551, 0.25, 0.3545], ["Se", "2e", 0.7231, 0.25, 0.9675]], "relaxed_in": "r²SCAN", "starting_structure": "a calculated one from the Alexandria database"}, "values": {"net_doping_per_cm3": [1e+18, 1e+19, 1e+20, 1e+21], "seebeck_coefficient_microvolt_per_K": {"300 K": [458, 265, 107, 18], "600 K": [560, 364, 181, 51], "900 K": [619, 422, 231, 83]}, "seebeck_coefficient_with_scattering_by_density_of_states_microvolt_per_K": {"300 K": [396, 204, 52, 4], "600 K": [490, 294, 115, 16], "900 K": [549, 352, 164, 32]}, "seebeck_coefficient_by_axis_microvolt_per_K": {"best conducting": {"300 K": [459, 266, 110, 18], "600 K": [564, 367, 185, 44], "900 K": [620, 423, 232, 74]}, "second": {"300 K": [457, 264, 104, 20], "600 K": [555, 358, 174, 83], "900 K": [618, 422, 233, 123]}, "third": {"300 K": [450, 257, 94, 14], "600 K": [539, 342, 155, 44], "900 K": [597, 400, 211, 84]}}, "conductivity_over_relaxation_time_1e18_per_ohm_m_s": {"300 K": [0.049, 0.48, 4.1, 21], "600 K": [0.039, 0.39, 3.5, 21], "900 K": [0.032, 0.32, 3.0, 20]}, "conductivity_over_relaxation_time_by_axis_1e18_per_ohm_m_s": {"best conducting": {"300 K": [0.11, 1.1, 9.2, 52], "600 K": [0.088, 0.87, 8.0, 49], "900 K": [0.073, 0.73, 6.9, 46]}, "second": {"300 K": [0.027, 0.26, 2.2, 8.8], "600 K": [0.021, 0.21, 1.8, 10], "900 K": [0.017, 0.17, 1.5, 11]}, "third": {"300 K": [0.012, 0.12, 0.94, 2.3], "600 K": [0.0086, 0.084, 0.72, 2.7], "900 K": [0.0063, 0.063, 0.56, 2.8]}}, "undoped_seebeck_coefficient_microvolt_per_K": {"600 K": -163, "900 K": -169}, "undoped_seebeck_coefficient_with_scattering_by_density_of_states_microvolt_per_K": {"600 K": -393, "900 K": -366}, "undoped_seebeck_coefficient_by_axis_microvolt_per_K": {"best conducting": {"600 K": 138, "900 K": 36}, "second": {"600 K": -783, "900 K": -601}, "third": {"600 K": 129, "900 K": 132}}, "undoped_conductivity_over_relaxation_time_1e18_per_ohm_m_s": {"600 K": 5.7e-06, "900 K": 0.00093}, "undoped_conductivity_over_relaxation_time_by_axis_1e18_per_ohm_m_s": {"best conducting": {"600 K": 1e-05, "900 K": 0.0017}, "second": {"600 K": 5.6e-06, "900 K": 0.00093}, "third": {"600 K": 1.3e-06, "900 K": 0.00018}}, "undoped_carriers_of_each_sign_per_cm3": {"600 K": 64000000000000.0, "900 K": 1.2e+16}, "fermi_level_below_the_valence_band_top_eV": {"300 K": [-0.07, -0.01, 0.09, 0.31], "600 K": [-0.21, -0.09, 0.05, 0.31], "900 K": [-0.37, -0.19, 0.0, 0.29]}, "conductivity_mass_in_electron_masses": {"300 K": [0.58, 0.59, 0.68, 1.3], "600 K": [0.72, 0.73, 0.8, 1.4], "900 K": [0.88, 0.88, 0.94, 1.4]}, "seebeck_mass_in_electron_masses": {"300 K": [0.76, 0.77, 0.85, 0.6], "600 K": [0.84, 0.84, 0.87, 0.85], "900 K": [0.88, 0.88, 0.9, 0.97]}, "highest_power_factor_over_relaxation_time_1e10_W_per_m_K2_s": {"300 K": 4.8, "600 K": 12, "900 K": 18}, "doping_at_that_power_factor_per_cm3": {"300 K": 7e+19, "600 K": 1e+20, "900 K": 3e+20}, "seebeck_coefficient_at_that_power_factor_microvolt_per_K": {"300 K": 128, "600 K": 154, "900 K": 162}, "gap_of_these_bands_eV": 1.4}, "ground_state": {"method": "r²SCAN", "program": "dft", "energy_above_hull_meV_per_atom": 18, "magnetic_order": "none"}, "notes_on_the_results": {"notes": ["The bands are r²SCAN's, corrected by a fit to HSE06's own levels at 36 k-points. Near the edges the fit misses a point that is left out of it by about 2 meV, on average.", "The bands have a gap of 1.40 eV, against a gap of 0.88 eV in r²SCAN with spin–orbit coupling.", "Within 0.3 eV of their top, the valence bands have maxima at Γ (one valley).", "The sums count the calculated bands' states within 1.2 eV of the band edges, with BoltzTraP2's limit on the Fermi function's argument (fd._FD_XMAX) set to 60. For the second set, our script finds the mean squared velocity at each energy in bins of 0.005 meV, on up to eight randomly shifted k-meshes.", "BoltzTraP2 interpolated the bands from 417 k-points that symmetry leaves distinct, and misses further points near the edges by about 1 meV. The crystal's lattice planes lie up to 8.9 Å apart, so each k-point near a band edge was put on a line of 12 across the zone, at right angles to those planes. As a check, the sums were repeated with lines of half as many, and with a Fourier series that is smoother from one line to the next, each time with other random shifts. That changes the given tables of Seebeck coefficients and conductivities by 1% or less, with a coefficient's size taken as at least 86 μV/K and at most 500.", "The undoped values hang on the gap, and the coefficient above all on the assumption that electrons and holes have the same relaxation time. At 600 and 900 K they hold only for a perfect crystal, since a real one's defects can outnumber so few carriers. At 300 K so few carriers cross the gap that they aren't given.", "The values without an axis are for grains of all orientations side by side. In so low a symmetry the axes are the conductivity's principal ones, which are found anew at each doping and temperature. It can conduct under 5% as well along the third as it does at best, so the coefficient there is of little use, and a few carriers of the other sign can set it."]}, "run_times": {"this_property": ["r²SCAN+SOC single point with band energies, 8 runs (12 atoms, 72 k-points): from 13 s (bands at 4 k-points) to 66 s (bands at 59 k-points) on 16 vCPUs, summing to 4.2 min.", "Gaussian-process model of a hybrid's correction to the bands, 3 runs: 1 to 2 s each on 4 vCPUs (AMD EPYC), summing to 4 s.", "HSE06+SOC single point with band energies, 3 runs (12 atoms, 12 k-points, light settings): from 3.6 min (bands at 9 k-points) to 5.4 min (bands at 12 k-points) on 16 vCPUs (Intel Xeon), summing to 14 min.", "r²SCAN+SOC single point with band energies, 3 runs (12 atoms, 72 k-points): from 36 s (bands at 61 k-points) to 47 s (bands at 60 k-points) on 16 vCPUs (Intel Xeon), summing to 2.1 min.", "BoltzTraP2, band interpolation and Boltzmann transport, 3 runs (12 atoms, 8 bands): from 8 s (417 irreducible k-points) to 9 s (300 irreducible k-points) on 4 vCPUs (AMD EPYC), summing to 26 s.", "BoltzTraP2, band interpolation and search for valleys (12 atoms, 8 bands, 242 irreducible k-points): 3 s on 4 vCPUs (AMD EPYC).", "Together these used 5.6 vCPU-hours."]}}